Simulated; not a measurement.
{"series": "Loss of a proton from Zr(IV) with 1 × silicate, at a net charge of q", "what_changes": "the net charge q, by protons", "about": "These values are gathered from the members' own records, and the series may have further members that aren't given here. A pair of members is compared in the methods that have both. The methods disagree on it if two put it in opposite orders, each by more than any stated margin, and it's otherwise too close to tell if one is within that margin. Signs are counted likewise. A percentage is null where the mean size is within the margin. Agreement between methods doesn't show that they're right.", "quantities": [{"quantity": "pKa, with 12 outer waters", "methods_and_checks": ["Single points in def2-TZVPD and SMD water, with any CCSD(T) in a local approximation (DLPNO) and near its basis limit, on B3LYP-D4's structures and vibrations of the lowest forms that a learned potential proposed, at 25 °C. Any CCSD(T) has ωB97M-V's outer waters. All methods share their arrangements, which scatter by about 6 kJ/mol a solute, so small differences between members may be chance. Against 183 pKa values of complexes and oxoacids that were measured, or follow from measured constants, ωB97M-V's values with 12 outer waters were 1.6 powers of ten off on average (26% of their mean size), with a mean error of −0.3. The other methods' average misses were: PBE0-D3(BJ) 2.2, r²SCAN-D4 2.6, CCSD(T) 2.1 (on 81). Between like-charged cases that differ only in the ion or the ligand, the 1548 changes were off by 55% of their measured mean size, and 90% of the 1221 of a power of ten or more had the right sign. Within one oxidation state, the 563 changes were off by 80% of their measured mean size, and 85% of the 362 of a power of ten or more had the right sign. The check of ωB97M-V, whose marks were 2 powers of ten, 50% and 85%, was missed. "], "members": [{"member": "q = +2", "note": "[Zr(H₃SiO₄)(OH)(H₂O)₆]²⁺ ⇌ [Zr(H₃SiO₄)(OH)₂(H₂O)₃]⁺ + 2 H₂O + H⁺. Its record lists a doubt.", "ωB97M-V": 3.9, "PBE0-D3(BJ)": -1.3, "r²SCAN-D4": 0.8}, {"member": "q = 0", "note": "[Zr(H₃SiO₄)(OH)₃(H₂O)₂] ⇌ [Zr(H₃SiO₄)(OH)₄(H₂O)]⁻ + H⁺.", "ωB97M-V": 10.6, "PBE0-D3(BJ)": 9.5, "r²SCAN-D4": 9.2, "CCSD(T)": 11.2}], "agreement": {"margin": 0.5, "all methods": {"on_each_member's_sign": {"agree": 1, "disagree": 1}, "on_each_pair's_order": {"agree": 1, "disagree": 0}}, "PBE0-D3(BJ) against ωB97M-V": {"on_each_member's_sign": {"agree": 1, "disagree": 1}, "on_each_pair's_order": {"agree": 1, "disagree": 0}, "mean_difference": -3.15, "mean_absolute_difference_as_percent_of_the_mean_size": 43.4, "mean_absolute_difference_in_changes_between_members_as_percent_of_their_mean_size": 61.2}, "r²SCAN-D4 against ωB97M-V": {"on_each_member's_sign": {"agree": 2, "disagree": 0}, "on_each_pair's_order": {"agree": 1, "disagree": 0}, "mean_difference": -2.25, "mean_absolute_difference_as_percent_of_the_mean_size": 31.0, "mean_absolute_difference_in_changes_between_members_as_percent_of_their_mean_size": 25.4}}}, {"quantity": "pKa, with no outer waters", "methods_and_checks": ["Single points in def2-TZVPD and SMD water, with any CCSD(T) in a local approximation (DLPNO) and near its basis limit, on B3LYP-D4's structures and vibrations of the lowest forms that a learned potential proposed, at 25 °C. Each species' form was chosen by ωB97M-V, allowing for outer waters, and so needn't be its lowest without them, or in another method. Against 184 pKa values of complexes and oxoacids that were measured, or follow from measured constants, ωB97M-V's values with no outer waters were 3.7 powers of ten off on average (61% of their mean size), with a mean error of −1.6. The other methods' average misses were: PBE0-D3(BJ) 3.7, r²SCAN-D4 3.6, LC-ωPBE-D3(BJ) 3.8, CCSD(T) 4.3 (on 98). Between like-charged cases that differ only in the ion or the ligand, the 1583 changes were off by 91% of their measured mean size, and 87% of the 1256 of a power of ten or more had the right sign. Within one oxidation state, the 564 changes were off by 118% of their measured mean size, and 85% of the 363 of a power of ten or more had the right sign. The check of ωB97M-V, whose marks were 2 powers of ten, 50% and 85%, was missed. "], "members": [{"member": "q = +2", "note": "[Zr(H₃SiO₄)(OH)(H₂O)₆]²⁺ ⇌ [Zr(H₃SiO₄)(OH)₂(H₂O)₃]⁺ + 2 H₂O + H⁺. Its record lists a doubt.", "ωB97M-V": -6.3, "PBE0-D3(BJ)": -5.9, "r²SCAN-D4": -5.0, "LC-ωPBE-D3(BJ)": -5.4}, {"member": "q = 0", "note": "[Zr(H₃SiO₄)(OH)₃(H₂O)₂] ⇌ [Zr(H₃SiO₄)(OH)₄(H₂O)]⁻ + H⁺.", "ωB97M-V": 7.5, "PBE0-D3(BJ)": 10.3, "r²SCAN-D4": 8.7, "LC-ωPBE-D3(BJ)": 10.5, "CCSD(T)": 9.8}], "agreement": {"margin": 0.5, "all methods": {"on_each_member's_sign": {"agree": 2, "disagree": 0}, "on_each_pair's_order": {"agree": 1, "disagree": 0}}, "PBE0-D3(BJ) against ωB97M-V": {"on_each_member's_sign": {"agree": 2, "disagree": 0}, "on_each_pair's_order": {"agree": 1, "disagree": 0}, "mean_difference": 1.6, "mean_absolute_difference_as_percent_of_the_mean_size": 23.2, "mean_absolute_difference_in_changes_between_members_as_percent_of_their_mean_size": 17.4}, "r²SCAN-D4 against ωB97M-V": {"on_each_member's_sign": {"agree": 2, "disagree": 0}, "on_each_pair's_order": {"agree": 1, "disagree": 0}, "mean_difference": 1.25, "mean_absolute_difference_as_percent_of_the_mean_size": 18.1, "mean_absolute_difference_in_changes_between_members_as_percent_of_their_mean_size": 0.7}, "LC-ωPBE-D3(BJ) against ωB97M-V": {"on_each_member's_sign": {"agree": 2, "disagree": 0}, "on_each_pair's_order": {"agree": 1, "disagree": 0}, "mean_difference": 1.95, "mean_absolute_difference_as_percent_of_the_mean_size": 28.3, "mean_absolute_difference_in_changes_between_members_as_percent_of_their_mean_size": 15.2}}}]}